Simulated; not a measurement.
{"formula": "K2OsF6", "space_group": "P-3m1", "property": "altermagnetism and spin splitting", "method": {"name": "r²SCAN", "program": "dft", "known_error": "Its classing of a given order agreed with a second analysis for all 137 antiferromagnets in our tests, so it is as sure as the calculated order and structure."}, "notes": ["These values belong to the calculated collinear order, which may well not be the real one, and another order would have others.", "The values leave out spin–orbit coupling.", "The remaining notes are on the crystal's structure and ground state.", "With spin–orbit coupling a gap in r²SCAN is usually too narrow, so it needn't be nearer the real one than the gap without.", "The magnetic orders were compared without spin–orbit coupling, which is strong on Os, and can change which is lowest.", "r²SCAN can choose the wrong magnetic order, or give one to a crystal that really has none."], "caution": "The crystal's structure or ground state is in some doubt; see the notes after the results.", "structure": {"cell": {"a": 5.873, "c": 4.439}, "sites": [["K", "2d", "1/3", "2/3", 0.2891], ["Os", "1a", 0, 0, 0], ["F", "6i", 0.1652, 0.8348, 0.7767]], "relaxed_in": "r²SCAN", "starting_structure": "a calculated one, made by putting other elements into a structure from the Materials Project or the Crystallography Open Database and relaxing it with the learned potential PET-OMat"}, "values": {"is_altermagnet": false, "largest_spin_moment_within_a_sphere_μB": 1.04}, "ground_state": {"method": "r²SCAN", "program": "dft", "energy_above_hull_meV_per_atom": 0, "magnetic_order": "antiferromagnetic", "kind_of_order_is_decided_in_this_method": false}, "notes_on_the_results": {"notes": ["In the calculated order, spins are opposed in all of the Os–Os pairs at 4.44 Å and in 2/3 at 5.87 Å. The real crystal's pattern can be another.", "It isn't an altermagnet, since a translation takes one spin's atoms to the other's, which makes the two spins' bands the same at every k-point. None of the orders that were searched is one.", "The remaining notes are on the crystal's structure and ground state.", "Learned potentials relaxed some other structures of this formula and put them higher, and DFT didn't calculate them, so one may still be lower.", "The magnetic order is undecided, since the lowest states are too close to rank with confidence.", "The gap depends on the order: in r²SCAN and on the same k-points, another state, with a net moment of 2.0 μB per formula unit, has a gap that is 0.08 eV narrower.", "Without a U, the gap in r²SCAN of a compound with moments on an open d shell can be several times too narrow.", "By the formula's charges, its Os has four 5d electrons, and in an octahedron spin–orbit coupling usually leaves such an ion with no moment (J = 0). So the real crystal may well have no moments on Os, and no order of them. In our tests K₂OsBr₆ and Ba₂YIrO₆ kept their moments even with the coupling, though both are really non-magnetic (Warzanowski et al., doi:10.1103/PhysRevB.108.125120, 2023; and Hammerath et al., arXiv:1707.06027, 2017)."]}}